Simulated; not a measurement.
{"formula": "BaBe2Si2O7", "space_group": "Pnma", "property": "lattice thermal conductivity", "of": {"temperature_K": 300}, "method": {"name": "the phonons' Boltzmann equation with three-phonon, four-phonon and isotope scattering, and wave-like tunnelling between branches, on forces from r²SCAN", "program": "The DFT code, phono3py 4.13 and FourPhonon 1.3, with our own scripts for the force constants", "known_error": "Our test against measurement left out runs that failed such a check."}, "notes": ["Wavevectors q are in the reciprocal axes of the conventional cell.", "The remaining notes are on the crystal's structure and ground state.", "The gap in r²SCAN is typically 20 to 30% too narrow, by our tests."], "caution": "Some of these results are doubtful; see the notes after them.", "values": {"conductivity_W_per_m_K": null}, "structure": {"cell": {"a": 9.812, "b": 11.677, "c": 4.676}, "sites": [["Ba", "4c", 0.1517, 0.25, 0.2492], ["Be", "8d", 0.1627, 0.0007, 0.7013], ["Si", "8d", 0.0884, 0.6217, 0.199], ["O", "4c", 0.3548, 0.25, 0.7937], ["O", "8d", 0.0702, 0.1143, 0.7172], ["O", "8d", 0.108, 0.6126, 0.857], ["O", "8d", 0.1878, 0.5292, 0.3571]], "relaxed_in": "r²SCAN", "starting_structure": "a measured one from the Crystallography Open Database"}, "ground_state": {"method": "r²SCAN", "program": "dft", "energy_above_hull_meV_per_atom": 0, "magnetic_order": "none"}, "notes_on_the_results": {"notes": ["The conductivity isn't settled, since the mesh of phonons is too coarse for it.", "The solution itself came to 4.44 W/(m K), as a mean over directions. That and the figures below may be far off, and count as no values. The force constants were fitted to the forces in 36 randomly displaced supercells, with Born charges found by perturbation theory with r²SCAN.", "By direction, the solution came to 4.11 W/(m K) along a, 4.04 along b and 5.16 along c.", "The heat capacity is 2.27 MJ/(m³ K). In displacements as large as classical thermal motion's, the cubic forces are 14% of the harmonic ones. The strongest bonds set that figure, which says little of a loosely held atom. Over all the modes, most of which carry little heat, the phonons' widths are on average 1.3% of their frequencies. Four-phonon collisions make 6% of the scattering of those that carry the heat.", "Half of the heat is carried by phonons below 86 cm⁻¹, and nine tenths below 486, in a spectrum that reaches 1117. Half is carried by free paths of over 7.3 nm, in modes that hold 1.9% of the heat capacity. Half is carried by phonons that are faster than 2.6 km/s, and half by those that live longer than 4.0 ps. These medians follow whichever modes still carry the heat, so more scattering can raise them.", "By frequency, in steps of 100 cm⁻¹ from zero, the shares of the heat are 51, 14, 12, 6, 8 and 6%, with 3% above 600. By branch, counted from the lowest at each wavevector, the first 6 carry 14, 21, 10, 1, 1 and 0%, and the other 138 together 53%.", "These are the 8 modes with the largest shares of the heat on this mesh of 81 wavevectors, each with its number of equivalent wavevectors, its frequency, speed and lifetime, and their joint share: branch 3 at q = (0, 0, 1/9), ×2, 53 cm⁻¹, 6.0 km/s, 24 ps, 5.9%; branch 2 at q = (0, 0, 1/9), ×2, 32 cm⁻¹, 3.9 km/s, 56 ps, 5.6%; branch 2 at q = (1/3, 0, 0), ×2, 45 cm⁻¹, 3.5 km/s, 32 ps, 4.7%; branch 3 at q = (0, 1/3, 0), ×2, 57 cm⁻¹, 4.5 km/s, 22 ps, 4.2%; branch 1 at q = (0, 1/3, 1/9), ×4, 47 cm⁻¹, 3.0 km/s, 24 ps, 3.3%; branch 2 at q = (1/3, 0, 1/9), ×4, 53 cm⁻¹, 2.8 km/s, 19 ps, 2.6%; branch 2 at q = (0, 1/3, 1/9), ×4, 48 cm⁻¹, 3.2 km/s, 16 ps, 2.5%; branch 1 at q = (1/3, 1/3, 0), ×4, 51 cm⁻¹, 2.6 km/s, 18 ps, 2.1%. The modes nearest Γ also stand for the longer waves that the mesh misses, so their shares, and those of the lowest frequencies, depend on the mesh.", "It would be 6% higher without four-phonon scattering, 2% higher with one isotope of each element, and the same by relaxation times. Tunnelling between modes gives 13% of it, or 0.60 W/(m K), which is left out of the shares of the heat above. Our own correction for the longest sound waves, which phono3py's mesh samples poorly, gives 14% of the conductivity. In grains of 100 nm, whose walls scatter every phonon, it is 3.47 W/(m K), or 78% as much. That includes 0.60 W/(m K) of tunnelling, which was calculated again with the walls' scattering added to the modes' widths. Of the heat in those grains, tunnelling aside, half is carried below 169 cm⁻¹ and nine tenths below 514, and the lowest three branches carry 30%. With tunnelling, the conductivity within such a grain is 3.33 W/(m K) along a, 3.25 along b and 3.83 along c. Tunnelling isn't calculated again for the mean values without four-phonon scattering and with one isotope of each element, but is held at 0.60 W/(m K).", "By the fitted force constants, the lowest optical mode at Γ is 63 cm⁻¹, moving the atoms mostly along b, with 95% of its kinetic energy on Ba; and the lowest mode of the waves that double the cell, at q = (0, 1/2, 0), is 50 cm⁻¹, moving the atoms mostly along c, with 60% of its kinetic energy on Ba, 24% on O and 11% on Si. A mode can be low because its atoms are heavy, so these shares needn't show which atom is held most loosely.", "A separate calculation of its harmonic spectrum, by frozen waves, found no imaginary mode at its own wavevectors."]}, "run_times": {"this_property": ["Drawing of randomly displaced supercells: 3 s on 4 vCPUs (AMD EPYC).", "r²SCAN single point, 40 runs: from 9 s (144 atoms, 2 k-points) to 70 s (240 atoms, 4 k-points) on 16 vCPUs (Intel Xeon), summing to 18 min.", "r²SCAN DFPT permittivity and Born charges with their ground state (48 atoms, 16 k-points, further k-points of its own for the field's response): 54 s on 16 vCPUs (Intel Xeon).", "phono3py and FourPhonon, phonon Boltzmann transport with three-phonon scattering and randomly sampled four-phonon processes, after a fit of force constants to given forces (48 atoms, 81 three-phonon q-points): 8.2 min on 16 vCPUs (AMD EPYC).", "Together these used 7.2 vCPU-hours."]}}